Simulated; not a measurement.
{"formula": "TlCr2RhO8", "space_group": "P-3m1", "property": "relaxed structure and formation energy", "method": {"name": "r²SCAN", "program": "our DFT code", "known_error": "On oxides and halides in our tests, it missed measured formation enthalpies by 0.07 eV per atom and volumes by 1% on average. Its competing phases and elements may have used any of our builds. Put on one zero, their energies agreed within 0.13 meV per atom in nine of ten, but about one magnetic run in fifty ended in another state."}, "notes": ["A learned potential took the relaxation's first steps, and DFT finished it. No distortion of lower symmetry was looked for, except any that an order of spins or orbitals brings, so the crystal may be unstable against one.", "The values with spin–orbit coupling rest on a further run, with no atom moved. All the others leave it out. In our tests on six compounds, our DFT code and VASP differed by 0.01 eV per atom on average in the coupling's effect on the formation energy.", "The hull is built from a list of measured and predicted phases of these elements, in the same method. Most of those were relaxed by a learned potential and then loosely by DFT, which in a few left the potential's cell as it was.", "In our tests the cohesive energies of 22 transition metals missed by 0.4 eV per atom on average, and a compound carries its elements' errors in proportion.", "Without spin–orbit coupling, which lowers free atoms of Tl, Pb, Bi and Po, the cohesive energy is too high.", "A label such as O1 counts that element's sites, in the structure's order.", "Our list of phases has no other structure of this formula, so none was compared.", "In our tests on compounds of Rh, Ir, Pd, Pt or Au with oxygen or a halogen, the gap in r²SCAN was typically 30 to 50% narrower than HSE06's, which may itself be too wide."], "values": {"formation_energy_eV_per_atom": -1.524, "energy_above_hull_meV_per_atom": 33, "cohesive_energy_eV_per_atom": 4.63, "band_gap_eV": 1.27, "gap_is_direct": false, "least_direct_gap_eV": 1.45, "density_g_per_cm3": 4.72, "volume_Å3_per_atom": 15.81, "magnetic_order": "none", "formation_energy_with_spin_orbit_eV_per_atom": -1.509, "band_gap_with_spin_orbit_eV": 1.27, "least_direct_gap_with_spin_orbit_eV": 1.44, "dimensions_of_bonding": 3, "is_polar": false, "nearest_neighbours_Å": {"Cr–O": 1.6, "Rh–O": 1.96, "Tl–O": 2.96}, "neighbours": {"Tl": "12 O (6 at 2.96 and 6 at 3.16 Å)", "Cr": "4 O (1 at 1.60 and 3 at 1.66 Å) [CrO₄ tetrahedron]", "Rh": "6 O at 1.96 Å [RhO₆ octahedron, angles 87 to 93°]", "O1": "1 Cr at 1.60 Å and 3 Tl at 3.16 Å", "O2": "1 Cr at 1.66 Å, 1 Rh at 1.96 Å (Cr–O–Rh 160°) and 1 Tl at 2.96 Å"}, "shortest_distances_of_other_pairs_Å": {"Cr–Rh": 3.57, "Tl–Rh": 3.72, "Tl–Cr": 3.72}, "lowest_mixture_of_other_formulas": [{"formula": "TlCr3O8", "space_group": "C2/m", "share_of_atoms": 0.5, "formation_energy_eV_per_atom": -1.878, "structure_is_from": "the Materials Project"}, {"formula": "RhO2", "space_group": "P4_2/mnm", "share_of_atoms": 0.25, "formation_energy_eV_per_atom": -0.956, "structure_is_from": "the Materials Project"}, {"formula": "TlCrO4", "space_group": "Pnma", "share_of_atoms": 0.25, "formation_energy_eV_per_atom": -1.513, "structure_is_from": "the Materials Project"}], "energy_above_that_mixture_meV_per_atom": 33}, "structure": {"cell": {"a": 5.43, "c": 7.43}, "sites": [["Tl", "1a", 0, 0, 0], ["Cr", "2d", "1/3", "2/3", 0.2706], ["Rh", "1b", 0, 0, 0.5], ["O", "2d", "1/3", "2/3", 0.055], ["O", "6i", 0.1655, 0.8345, 0.3386]], "relaxed_in": "r²SCAN", "before_relaxation": {"source": "a calculated one from the Alexandria database", "space_group": "P-3m1", "cell": {"a": 5.505, "c": 7.703}, "sites": [["Tl", "1a", 0, 0, 0], ["Cr", "2d", "1/3", "2/3", 0.276], ["Rh", "1b", 0, 0, 0.5], ["O", "2d", "1/3", "2/3", 0.0641], ["O", "6i", 0.1647, 0.8353, 0.3414]]}}, "notes_on_the_results": {"notes": ["Through its 12 O, Tl shares faces with 2 Rh, and edges with 6 Tl and 6 Cr. Through its 4 O, Cr shares edges with 3 Tl, and corners with 3 Rh. Through its 6 O, Rh shares faces with 2 Tl, and corners with 6 Cr.", "The formation energy is relative to hcp Tl, antiferromagnetic bcc Cr, fcc Rh and O₂ molecules.", "No moments survive from a start with parallel spins.", "The band gap is indirect, from L to a point near k = (0.18, 0.18, 0.5). The least direct gap lies at a point near k = (0.2, 0.2, 0.01). Here k is in the reciprocal axes of the conventional cell."]}, "run_times": {"relaxation_and_ground_state": ["The learned potential PET-OMat, first guess at the structure, which DFT may not use (12 atoms): 6 s on 4 vCPUs (AMD EPYC).", "Our DFT code, r²SCAN single point, 2 runs (12 atoms): 3 s (36 k-points) and 15 s (75 k-points, spin-polarised) on 4 vCPUs.", "Our DFT code, r²SCAN relaxation (12 atoms, 75 k-points, 8 steps): 11 s on 4 vCPUs (AMD EPYC).", "Our DFT code, r²SCAN relaxation (12 atoms, 240 k-points, 2 steps): 4 s on 16 vCPUs (Intel Xeon).", "Our DFT code, r²SCAN single point with band energies, 4 runs (12 atoms, 75 k-points): from 5 s (bands at 19 k-points) to 20 s (bands at 40 k-points) on 4 vCPUs, summing to 41 s.", "Our DFT code, r²SCAN+SOC single point with band energies (12 atoms, 36 k-points, bands at 11 k-points): 4 s on 16 vCPUs (AMD EPYC).", "Together these used 7.2 vCPU-minutes."]}}